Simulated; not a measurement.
{"formula": "Ba2InSbO", "space_group": "P2_1/m", "property": "relaxed structure and formation energy", "method": {"name": "r²SCAN+rVV10", "program": "dft", "known_error": "On compounds with a large volume per atom in our tests, it missed measured formation enthalpies by 0.06 eV per atom and volumes by 1.7% on average. Its competing phases and elements may have used one too. Put on one zero, their energies agreed within 0.13 meV per atom in nine of ten, but about one magnetic run in fifty ended in another state."}, "notes": ["A learned potential took the relaxation's first steps, and DFT finished it. No distortion of lower symmetry was looked for, except any that an order of spins or orbitals brings, so the crystal may be unstable against one.", "The values with spin–orbit coupling rest on a further run, with no atom moved. All the others leave it out.", "The hull is built from a list of measured and predicted phases of these elements, in the same method. Most of those were relaxed by a learned potential and then loosely by DFT, which in a few left the potential's cell as it was.", "A label such as Ba1 counts that element's sites, in the structure's order.", "The formation energy is relative to bcc Ba, fcc In, rhombohedral Sb and O₂ molecules.", "Our list of phases has no other structure of this formula, so none was compared.", "The gap of an oxide of Zn, Cd, In or tetravalent Sn in r²SCAN+rVV10 is often half the real one."], "caution": "Some of these results are doubtful; see the notes after them.", "values": {"formation_energy_eV_per_atom": -1.638, "energy_above_hull_meV_per_atom": 45, "cohesive_energy_eV_per_atom": 4.19, "band_gap_eV": 0.36, "gap_is_direct": false, "least_direct_gap_eV": 0.53, "density_g_per_cm3": 5.49, "volume_Å3_per_atom": 31.92, "magnetic_order": "none", "formation_energy_with_spin_orbit_eV_per_atom": -1.64, "band_gap_with_spin_orbit_eV": 0.37, "least_direct_gap_with_spin_orbit_eV": 0.52, "dimensions_of_bonding": 3, "is_polar": false, "nearest_neighbours_Å": {"In–O": 2.16, "Ba–O": 2.46, "In–Sb": 3.01}, "neighbours": {"Ba1": "1 O at 2.46 Å, 4 In (1 at 3.55 and 3 at 3.61 Å) and 2 Sb at 3.58 Å [1 more Sb at 4.08 Å]", "Ba2": "2 O at 2.61 Å (122° apart), 4 Sb (1 at 3.62, 2 at 3.68 and 1 at 3.82 Å) and 2 In at 3.82 Å", "In": "1 O at 2.16 Å and 2 Sb at 3.01 Å", "Sb": "2 In at 3.01 Å (99° apart) and 6 Ba at 3.58 to 3.82 Å [1 more Ba at 4.08 Å]", "O": "1 In at 2.16 Å and 3 Ba (1 at 2.46 and 2 at 2.61 Å) [OInBa₃ tetrahedron, uneven bonds, angles 100 to 122°]"}, "lowest_mixture_of_other_formulas": [{"formula": "Ba5In4Sb6", "space_group": "Pmmn", "share_of_atoms": 0.45, "formation_energy_eV_per_atom": -0.953, "structure_is_from": "the Materials Project"}, {"formula": "BaO", "space_group": "Fm-3m", "share_of_atoms": 0.38, "formation_energy_eV_per_atom": -2.831, "structure_is_from": "the Materials Project"}, {"formula": "BaIn4", "space_group": "I4/mmm", "share_of_atoms": 0.1, "formation_energy_eV_per_atom": -0.516, "structure_is_from": "the Materials Project"}, {"formula": "Ba4Sb2O", "space_group": "I4mm", "share_of_atoms": 0.07, "formation_energy_eV_per_atom": -1.814, "structure_is_by_analogy": true}], "energy_above_that_mixture_meV_per_atom": 45}, "structure": {"cell": {"a": 7.034, "b": 4.582, "c": 10.242, "beta": 104.78}, "sites": [["Ba", "2e", 0.1768, 0.25, 0.395], ["Ba", "2e", 0.7092, 0.25, 0.9151], ["In", "2e", 0.6479, 0.25, 0.3285], ["Sb", "2e", 0.1793, 0.25, 0.7939], ["O", "2e", 0.3454, 0.25, 0.212]], "relaxed_in": "r²SCAN+rVV10", "before_relaxation": {"source": "a calculated one from the Alexandria database", "space_group": "P2_1/m", "cell": {"a": 7.196, "b": 4.634, "c": 10.458, "beta": 105.9}, "sites": [["Ba", "2e", 0.1748, 0.25, 0.3924], ["Ba", "2e", 0.7065, 0.25, 0.9151], ["In", "2e", 0.6493, 0.25, 0.3304], ["Sb", "2e", 0.1801, 0.25, 0.7933], ["O", "2e", 0.3454, 0.25, 0.2132]]}}, "notes_on_the_results": {"notes": ["With a gap as narrow as this crystal's, r²SCAN+rVV10 can put the wrong valley lowest, as it does in Ge.", "No moments survive from a start with parallel spins.", "The band gap is indirect, from a point near k = (0.47, 0.1, 0.09) to the zone-boundary point k = (0.5, 0, −0.5). At their nearest, the two edges' k-points lie 0.30 Å⁻¹ apart. The least direct gap lies at a point near k = (0.47, 0, −0.58). Here k is in the reciprocal axes of the conventional cell."]}, "run_times": {"relaxation_and_ground_state": ["The learned potential PET-MAD, first guess at the structure, which DFT may not use (10 atoms): 19 s on 4 vCPUs (AMD EPYC).", "r²SCAN+rVV10 single point, 2 runs (10 atoms, 36 k-points): 10 s and 18 s (spin-polarised) on 4 vCPUs (AMD EPYC).", "r²SCAN+rVV10 single point (10 atoms, 120 k-points): 10 s on 16 vCPUs (AMD EPYC).", "r²SCAN+rVV10 relaxation (10 atoms, 60 k-points, 7 steps): 14 s on 16 vCPUs (AMD EPYC).", "r²SCAN+rVV10 single point with band energies, 3 runs (10 atoms, 72 k-points): from 8 s (bands at 25 k-points) to 14 s (bands at 142 k-points) on 16 vCPUs (AMD EPYC), summing to 31 s.", "r²SCAN+rVV10 single point with band energies (10 atoms, 72 k-points, bands at 10 k-points): 18 s on 4 vCPUs (AMD EPYC).", "r²SCAN+rVV10+SOC single point with band energies (10 atoms, 36 k-points, bands at 16 k-points): 11 s on 16 vCPUs (AMD EPYC).", "Together these used 22 vCPU-minutes."]}}